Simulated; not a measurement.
{"formula": "LaAg8Ga4", "space_group": "I4/mmm", "property": "relaxed structure and formation energy", "method": {"name": "r²SCAN", "program": "dft", "known_error": "On alloys and other crystals with few anions or none in our tests, it missed measured formation enthalpies by 0.05 eV per atom and volumes by 1.5% on average. Its competing phases and elements may have used any of our builds. Put on one zero, their energies agreed within 0.13 meV per atom in nine of ten, but about one magnetic run in fifty ended in another state."}, "notes": ["A learned potential took the relaxation's first steps, and DFT finished it. No distortion of lower symmetry was looked for, except any that an order of spins or orbitals brings, so the crystal may be unstable against one.", "The hull is built from a list of measured and predicted phases of these elements, in the same method. Most of those were relaxed by a learned potential and then loosely by DFT, which in a few left the potential's cell as it was.", "In our tests the cohesive energies of 22 transition metals missed by 0.4 eV per atom on average, and a compound carries its elements' errors in proportion.", "The states at the Fermi level are averaged over about 0.1 eV.", "A label such as Ag1 counts that element's sites, in the structure's order.", "The formation energy is relative to double hcp La, fcc Ag and α-Ga.", "Our list of phases has no other structure of this formula, so none was compared."], "values": {"formation_energy_eV_per_atom": -0.17, "energy_above_hull_meV_per_atom": 55, "cohesive_energy_eV_per_atom": 3.11, "band_gap_eV": 0.0, "states_at_fermi_level_per_eV_per_atom": 0.33, "unenhanced_sommerfeld_coefficient_mJ_per_K2_per_mol_of_atoms": 0.79, "density_g_per_cm3": 9.02, "volume_Å3_per_atom": 18.14, "magnetic_order": "none", "dimensions_of_bonding": 3, "is_polar": false, "nearest_neighbours_Å": {"Ga–Ga": 2.66, "Ag–Ga": 2.72, "Ag–Ag": 2.82, "La–Ag": 3.3}, "neighbours": {"La": "12 Ag (4 at 3.30 and 8 at 3.36 Å) and 8 Ga at 3.59 Å", "Ag1": "9 Ag at 2.82 to 3.32 Å, 4 Ga at 2.87 Å and 1 La at 3.30 Å", "Ag2": "4 Ga at 2.72 Å, 6 Ag (2 at 2.92, 2 at 2.93 and 2 at 3.00 Å) and 2 La at 3.36 Å [distorted icosahedron]", "Ga": "2 Ga at 2.66 Å, 8 Ag (4 at 2.72 and 4 at 2.87 Å) and 2 La at 3.59 Å [icosahedron]"}, "lowest_mixture_of_other_formulas": [{"formula": "LaAgGa3", "space_group": "I-4m2", "share_of_atoms": 0.385, "formation_energy_eV_per_atom": -0.572, "structure_is_by_analogy": true}, {"formula": "Ag7Ga2", "space_group": "P-62m", "share_of_atoms": 0.346, "formation_energy_eV_per_atom": -0.014, "structure_is_by_analogy": true}, {"formula": "Ag", "share_of_atoms": 0.269}], "energy_above_that_mixture_meV_per_atom": 55}, "structure": {"cell": {"a": 9.424, "c": 5.31}, "sites": [["La", "2a", 0, 0, 0], ["Ag", "8i", 0.3506, 0, 0], ["Ag", "8j", 0.2811, 0.5, 0], ["Ga", "8f", 0.25, 0.25, 0.25]], "relaxed_in": "r²SCAN", "before_relaxation": {"source": "a calculated one from the Alexandria database", "space_group": "I4/mmm", "cell": {"a": 9.512, "c": 5.368}, "sites": [["La", "2a", 0, 0, 0], ["Ag", "8i", 0.3498, 0, 0], ["Ag", "8j", 0.2824, 0.5, 0], ["Ga", "8f", 0.25, 0.25, 0.25]]}}, "notes_on_the_results": {"notes": ["No lower state came from starting with parallel spins."]}, "run_times": {"relaxation_and_ground_state": ["The learned potential PET-MAD, first guess at the structure, which DFT may not use (13 atoms): 17 s on 4 vCPUs (AMD EPYC).", "r²SCAN single point, 5 runs (13 atoms): from 12 s (160 k-points, light settings) to 24 s (384 k-points) on 4 vCPUs (Intel Xeon), summing to 96 s.", "r²SCAN relaxation (13 atoms, 160 k-points, 6 steps): 8 s on 16 vCPUs (AMD EPYC).", "r²SCAN single point with band energies (13 atoms, 180 k-points, bands at 129 k-points): 20 s on 16 vCPUs (Intel Xeon).", "Together these used 15 vCPU-minutes."]}}